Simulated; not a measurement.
{"formula": "YCu3S3", "space_group": "P-31m", "property": "band gap under pressure", "method": {"name": "r²SCAN, from cells of slightly less and more volume with the shape and atoms relaxed, at 0 K", "program": "dft", "known_error": "In our tests of r²SCAN on nine mostly stiff crystals without moments, the gap's dE/d ln V was on average 1.0 eV from the measured one and its dE/dP 7 meV per GPa, though a soft crystal's error per GPa can be many times that."}, "notes": ["The remaining notes are on the crystal's structure and ground state.", "r²SCAN puts Cu's and Ag's filled d levels too high, so such a compound's gap is typically 0.6 to 1.1 eV too narrow, and can close."], "structure": {"cell": {"a": 6.649, "c": 6.37}, "sites": [["Y", "2c", "1/3", "2/3", 0], ["Cu", "6k", 0.3399, 0, 0.3704], ["S", "6k", 0.3308, 0, 0.7475]], "relaxed_in": "r²SCAN", "starting_structure": "a guess, made by putting other elements into another crystal's structure, and relaxing or resizing it with learned potentials"}, "values": {"gap_slope_with_pressure_meV_per_GPa": -11.8, "gap_slope_with_log_volume_eV": 1.02, "least_direct_gap_slope_with_log_volume_eV": -2.52, "hydrostatic_bulk_modulus_GPa": 86.8}, "ground_state": {"method": "r²SCAN", "program": "dft", "energy_above_hull_meV_per_atom": 0, "band_gap_eV": 1.54, "magnetic_order": "none"}, "notes_on_the_results": {"notes": ["With 2% less and more volume (steps of 0.02 in ln V), and the shape and atoms relaxed, the pressure changes by +1.81 and −1.66 GPa, which is a bulk modulus of 86.8 GPa. Each 1% of volume changes a by 0.33% and c by 0.34%.", "The r²SCAN gap changes by −21 meV when squeezed and by +20 meV when stretched, so dE/d ln V is 1.02 eV and dE/dP is −11.8 meV per GPa.", "The least direct gap changes by +46 meV when squeezed and by −54 meV when stretched, so its dE/d ln V is −2.52 eV and its dE/dP is 29.0 meV per GPa."]}, "run_times": {"this_property": ["r²SCAN relaxation in a fixed cell, 5 runs (14 atoms, 192 k-points): from 9 s (1 step) to 13 s (2 steps) on 16 vCPUs, summing to 58 s.", "r²SCAN single point with band energies, 3 runs (14 atoms, 4×4×4 k-mesh, bands at 18 k-points): 19 s each on 4 vCPUs (AMD EPYC), summing to 57 s.", "Together these used 19 vCPU-minutes."]}}